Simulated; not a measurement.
{"formula": "Ba2Ag2F7", "space_group": "C2/m", "property": "magnetic ordering temperature, exchange couplings and magnons", "method": {"name": "r²SCAN fit to collinear orders' energies, with a classical Monte Carlo", "program": "The DFT code and UppASD 6.0.2", "known_error": "Our tests had too few crystals with such spins to give its error."}, "notes": ["These values belong to the calculated collinear order, which may well not be the real one, and another order would have others.", "The couplings are from the energies of collinear orders, with the relaxed crystal held. 16 runs were made, in cells of up to 22 atoms. The k-meshes have 48 to 96 points.", "The Curie–Weiss temperature is much rougher than an ordering temperature, and can have the wrong sign where couplings compete.", "A coupling's neighbours are the number of such pairs that an atom of its first site has, on average.", "With the same couplings, quantum spins S would have mean-field and Curie–Weiss temperatures (S + 1)/S times as large as these classical ones.", "The remaining notes are on the crystal's structure and ground state.", "r²SCAN can choose the wrong magnetic order, or give one to a crystal that really has none."], "caution": "Some of these results are doubtful; see the notes after them.", "values": {"curie_temperature_K": null, "mean_field_temperature_K": null, "curie_weiss_temperature_K": 343, "model_keeps_the_order": true, "magnon_bandwidth_meV": null, "mean_spins_with_what_they_induce_μB": {"Ag": 0.5}, "chief_couplings": [{"pair": "Ag–Ag", "distance_Å": 4.5, "neighbours": 1, "J_meV": 87.6}, {"pair": "Ag–Ag", "distance_Å": 6.39, "neighbours": 2, "J_meV": 0.48}]}, "structure": {"cell": {"a": 8.123, "b": 8.513, "c": 5.497, "beta": 97.59}, "sites": [["Ag", "4g", 0, 0.2642, 0], ["Ba", "4i", 0.2408, 0, 0.4201], ["F", "2a", 0, 0, 0], ["F", "4i", 0.4817, 0, 0.7593], ["F", "8j", 0.1722, 0.2224, 0.7292]], "relaxed_in": "r²SCAN", "starting_structure": "a calculated one from the Alexandria database"}, "ground_state": {"method": "r²SCAN", "program": "dft", "energy_above_hull_meV_per_atom": 106, "magnetic_order": "ferromagnetic", "kind_of_order_is_decided_in_this_method": false}, "notes_on_the_results": {"notes": ["Those differ slightly, which adds to the error of any difference between the runs, and can by itself fail a check.", "They are fitted to E = −Σ J e·e over pairs of unit vectors, so a positive J favours parallel spins. There are 7 couplings, out to 6.8 Å, which take in those of longer bonds. Of the couplings, 5 are too small to tell from none, and taken as none. The fit misses the energies by 0.35 meV per spin, where those energies span 90 meV per spin. Divalent silver is like divalent copper, for which KCuF₃ came out over four times too warm, and it has hardly been tested here.", "All of one atom's couplings add up to: Ag +88.6 meV.", "In the model this order is stable against every small turn, so no spiral, canting or other order lies lower.", "In a classical Monte Carlo (UppASD) it is disordered even at a twenty-fifth of the 343 K of mean field, so no ordering temperature or magnons are given. Its couplings of over a twentieth of the strongest join the spins only into small groups.", "The remaining notes are on the crystal's structure and ground state.", "The magnetic order is undecided, since the lowest states are too close to rank with confidence.", "The gap depends on the order: in r²SCAN and on the same k-points, another state, with opposed spins and no net moment, has a gap that is 0.05 eV wider.", "Without a U, the gap in r²SCAN of a compound with moments on an open d shell can be several times too narrow."]}, "run_times": {"this_property": ["r²SCAN single point, 2 runs (11 atoms, 96 k-points, spin-polarised): 64 s to 1.7 min each on 4 vCPUs (AMD EPYC).", "r²SCAN single point, 18 runs (22 atoms, spin-polarised): from 10 s (48 k-points) to 21 s (60 k-points) on 16 vCPUs (AMD EPYC), summing to 4.4 min.", "r²SCAN single point (11 atoms, 96 k-points, spin-polarised): 15 s on 4 vCPUs (AMD EPYC).", "UppASD, classical Heisenberg Monte Carlo temperature scan with the model's ground state and spin waves (2 spins and 3 couplings per cell, supercells of some thousands of spins): 9 s on 16 vCPUs (AMD EPYC).", "Together these used 85 vCPU-minutes."]}}